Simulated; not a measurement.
{"formula": "C9H11N3O2", "space_group": "P-1", "property": "effective masses", "method": {"name": "r²SCAN+rVV10 without spin–orbit coupling or phonons, as the bare bands' conductivity masses, averaged over each edge's carriers at 300 K", "program": "The DFT code and BoltzTraP2 26.3.1"}, "notes": ["A carrier's mass is the harmonic mean over directions.", "The distance to the next band is the least at one k-point, among the states within 0.1 eV of the edge.", "A density-of-states mass gives the effective density of states at 300 K, and can lie under the conductivity mass where a band isn't parabolic.", "Values are capped at 50 mₑ. A heavier mass is only rough, and the interpolation's noise can make it far too light.", "Coordinates of k are in the reciprocal axes of the conventional cell.", "The remaining notes are on the crystal's structure and ground state.", "In a crystal of molecules, the gap in r²SCAN+rVV10 was typically 35 to 45% narrower than by G₀W₀ in our tests."], "values": {"electron_mass_mₑ": 15, "electron_masses_by_direction_mₑ": {"at 28° from the normal to the bc plane": 8.2, "at 12° from [110]": 18, "at 12° from c": "over 50"}, "electron_density_of_states_mass_mₑ": 11, "effective_density_of_conduction_states_at_300_K_per_cm3": 8.8e+20, "conduction_bottom_at": "near k = (0.13, 0.21, 0.58)", "distance_to_the_next_conduction_band_eV": 0.07, "hole_mass_mₑ": 11, "hole_masses_by_direction_mₑ": {"at 15° from [10−1]": 6.7, "at 18° from [110]": 11, "at 30° from a": 27}, "hole_density_of_states_mass_mₑ": 7.2, "effective_density_of_valence_states_at_300_K_per_cm3": 4.9e+20, "valence_top_at": "zone-boundary point k = (0, 0.5, 0.5)", "distance_to_the_next_valence_band_eV": 0.02}, "structure": {"cell": {"a": 4.781, "b": 9.27, "c": 10.331, "alpha": 77.85, "beta": 78.32, "gamma": 83.48}, "sites": [["C", "2i", 0.0626, 0.2966, 0.3322], ["C", "2i", 0.08, 0.7586, 0.0726], ["C", "2i", 0.0857, 0.812, 0.4196], ["C", "2i", 0.1485, 0.7494, 0.1953], ["C", "2i", 0.15, 0.2589, 0.4709], ["C", "2i", 0.1608, 0.1433, 0.9601], ["C", "2i", 0.1703, 0.5888, 0.6748], ["C", "2i", 0.2143, 0.0639, 0.7431], ["C", "2i", 0.2425, 0.6729, -0.029], ["H", "2i", -0.0034, 0.1992, 0.3053], ["H", "2i", 0.1106, 0.594, 0.9511], ["H", "2i", 0.13, 0.9187, 0.4369], ["H", "2i", 0.2059, 0.3588, 0.4971], ["H", "2i", 0.2449, 0.3354, 0.2549], ["H", "2i", 0.2846, 0.741, 0.4158], ["H", "2i", 0.323, 0.6747, 0.2282], ["H", "2i", 0.3117, 0.7468, 0.875], ["H", "2i", 0.3406, 0.1822, 0.4632], ["H", "2i", 0.4322, 0.6133, 0.0052], ["H", "2i", 0.4663, 0.9894, 0.8868], ["O", "2i", 0.2467, 0.1268, 0.0683], ["O", "2i", 0.3309, 0.9802, 0.6677], ["N", "2i", 0.0076, 0.8327, 0.2863], ["N", "2i", 0.2959, 0.0636, 0.8632], ["N", "2i", 0.3543, 0.4966, 0.6787]], "relaxed_in": "r²SCAN+rVV10", "starting_structure": "a measured one from the Crystallography Open Database"}, "ground_state": {"method": "r²SCAN+rVV10", "program": "dft", "energy_above_hull_meV_per_atom": 165, "magnetic_order": "none"}, "notes_on_the_results": {"notes": ["Electrons, whose edge lies at a point near k = (0.13, 0.21, 0.58): 8.21 mₑ at 28° from the normal to the bc plane, 17.5 at 12° from [110] and 53 at 12° from c, with a harmonic mean of 15.2. Their density-of-states mass, with all bands and valleys, is 10.7 mₑ. At the edge's own wavevector, the next band lies 0.37 eV higher. Among the states within 0.1 eV of the edge, that vertical distance falls to about 0.07 eV.", "The remaining notes are on the crystal's structure and ground state.", "Its volume ends 8% smaller than in the measured structure from which it began. The calculation leaves out thermal and zero-point expansion."], "on_the_method": {"known_error": "We have no test on crystals of molecules or on bands as narrow as its electrons' and holes', whose masses depend strongly on the functional, and whose real carriers often hop as small polarons."}}, "run_times": {"this_property": ["r²SCAN+rVV10 single point with band energies, 5 runs (50 atoms, 24 k-points): from 10 s (bands at 1 k-point) to 50 s (bands at 311 k-points) on 16 vCPUs (Intel Xeon), summing to 2.9 min.", "BoltzTraP2, band interpolation and Boltzmann transport (50 atoms, 4 bands, 345 irreducible k-points): 3 s on 4 vCPUs (AMD EPYC).", "Together these used 46 vCPU-minutes."]}}